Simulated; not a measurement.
{"formula": "CuMnInTe3", "space_group": "Cm", "property": "orbital make-up of the electronic states", "method": {"name": "r²SCAN+rVV10, with Löwdin's projections of the states", "program": "our DFT code", "known_error": "In our tests on 61 crystals, our DFT code and VASP agreed within 0.05 eV on a centre and 1 point on a share nine times in ten, but another choice of orbitals often changes a share by 10 to 60% of itself, and typically moves a centre by 0.1 eV, or by 0.3 for an early metal's d and 0.7 for a metal's p."}, "notes": ["Our DFT code projects the states on free atoms' orbitals, made orthogonal by Löwdin's method, and our own script averages over energy, so counts and shares are approximate.", "A shell's centre is the mean energy of the middle 80% of its filled states, over all its element's atoms, and its marks are the means around their 10% and 90% points. Its count includes its share of the bonds, so a formally empty shell has one too.", "Energies are from the valence-band top, and states are counted down to −12 eV, or −17 for In 5s, In 5p, Te 5s and Te 5p. A shell may have gaps between its marks, so its centre is a mean and needn't be a level. Weight in a distant band can pull a mark far out, and the centre too.", "The shares of the highest filled and the lowest empty state are means over any states that are degenerate with them. Those within 0.3 eV can differ, since a flatter band nearby can outweigh that state.", "The rest of the states lies in shells that aren't named, such as most elements' outer s, or in no orbital, as between the atoms. Most metals' empty p shells aren't projected on, so their neighbours' counts and shares take in part of that weight.", "These states are calculated without spin–orbit coupling, which would split In 5p and Te 5p.", "The remaining notes are on the crystal's structure and ground state.", "Without a U, the gap in r²SCAN+rVV10 of a compound with moments on an open d shell can be several times too narrow.", "r²SCAN+rVV10 can choose the wrong magnetic order, or give one to a crystal that really has none."], "structure": {"cell": {"a": 14.604, "b": 4.397, "c": 6.221, "beta": 115.18}, "sites": [["Cu", "2a", 0, 0, 0], ["Mn", "2a", 0.3388, 0, 0.3271], ["In", "2a", 0.6647, 0, 0.6404], ["Te", "2a", 0.161, 0, 0.924], ["Te", "2a", 0.4959, 0, 0.2074], ["Te", "2a", 0.8464, 0, 0.5891]], "relaxed_in": "r²SCAN+rVV10", "starting_structure": "a calculated one from the Materials Project"}, "values": {"filled_shells": {"Cu 3d": {"electrons_per_atom": 9.8, "centre_eV": -1.97, "lower_mark_eV": -3.2, "upper_mark_eV": -0.8}, "Mn 3d": {"electrons_per_atom": 5.4, "centre_eV": -3.42, "lower_mark_eV": -4.2, "upper_mark_eV": -1.7}, "In 5s": {"electrons_per_atom": 1.2, "centre_eV": -6.37, "lower_mark_eV": -11.7, "upper_mark_eV": -3.4}, "In 5p": {"electrons_per_atom": 1.7, "centre_eV": null, "lower_mark_eV": null, "upper_mark_eV": -1.5}, "Te 5s": {"electrons_per_atom": 1.7, "centre_eV": -11.42, "lower_mark_eV": -12.0, "upper_mark_eV": -8.7}, "Te 5p": {"electrons_per_atom": 4.6, "centre_eV": -2.95, "lower_mark_eV": -5.1, "upper_mark_eV": -0.8}}, "shares_within_0.3_eV_of_the_valence_band_top_percent": {"Te 5p": 55, "Cu 3d": 29, "Mn 3d": 10, "In 5p": 2, "Te 5s": 1, "the rest": 4}, "shares_within_0.3_eV_of_the_conduction_band_bottom_percent": {"Mn 3d": 34, "Te 5p": 26, "In 5s": 23, "In 5p": 3, "Te 5s": 3, "Cu 3d": 2, "the rest": 10}, "shares_of_the_highest_filled_state_percent": {"Te 5p": 55, "Cu 3d": 28, "Mn 3d": 13, "In 5p": 1, "the rest": 3}, "shares_of_the_lowest_empty_state_percent": {"Te 5p": 32, "In 5s": 31, "Mn 3d": 15, "Te 5s": 6, "In 5p": 5, "Cu 3d": 2, "the rest": 9}}, "ground_state": {"method": "r²SCAN+rVV10", "program": "our DFT code", "energy_above_hull_meV_per_atom": 24, "magnetic_order": "antiferromagnetic"}, "notes_on_the_results": {"notes": ["Part of In 5p lies far down, among the s bands, which pull its lower mark down to −11.5 eV, and can pull its centre too, which comes out at −4.90 eV, so neither is given as a value."]}, "run_times": {"this_property": ["Our DFT code, r²SCAN+rVV10 single point with density of states (12 atoms, 60 k-points, 630-point k-mesh for the density of states, spin-polarised): 3.5 min on 16 vCPUs (AMD EPYC)."]}}